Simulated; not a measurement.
{"formula": "NbV5Mo6", "space_group": "Immm", "property": "Bader charges", "method": {"name": "r²SCAN, with Bader's analysis of the density", "program": "our DFT code", "known_error": "In our tests on over 100 crystals, our DFT code's and VASP's mean charges of an element differed by 0.01 e in the median, and by about 0.3 e at most, in perchlorates, where our DFT code's match a calculation with all the electrons."}, "notes": ["A Bader charge is not an oxidation state: in a salt it's usually smaller, and in an alloy it also counts how the atoms share the space.", "Our own script averages the atoms' charges, and gives any maximum of the density on a bond between two like atoms of a non-metal or metalloid to those atoms.", "Electrons between the atoms, as in an electride, count as an atom's unless the density has a maximum there."], "structure": {"cell": {"a": 4.367, "b": 6.173, "c": 13.081}, "sites": [["Nb", "2a", 0, 0, 0], ["V", "2d", 0.5, 0, 0.5], ["V", "4i", 0, 0, 0.3332], ["V", "4j", 0.5, 0, 0.169], ["Mo", "4h", 0, 0.2442, 0.5], ["Mo", "8l", 0, 0.253, 0.169]], "relaxed_in": "r²SCAN", "starting_structure": "a calculated one from the Alexandria database"}, "values": {"mean_charges_e": {"Nb": 0.48, "V": 0.65, "Mo": -0.62}, "mean_basin_volumes_Å3": {"Nb": 14.4, "V": 10.9, "Mo": 17.9}}, "ground_state": {"method": "r²SCAN", "program": "our DFT code", "energy_above_hull_meV_per_atom": 19, "magnetic_order": "none"}, "run_times": {"this_property": ["Our DFT code, r²SCAN single point with Bader charges (12 atoms, 480 k-points): 52 s on 4 vCPUs (AMD EPYC)."]}}